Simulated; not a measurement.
{"property": "binding energies and charge levels of a defect pair", "host": "zinc-blende GaAs", "formula": "GaAs", "space_group": "F-43m", "defect": "In on a site of Ga next to Sn on a site of Ga", "symbol": "In_Ga–Sn_Ga", "method": "The defects' values and the gaps are calculated by DFT, and not measured. The main ones are the hybrid HSE06's, with r²SCAN's beside them where those were obtained. The program is the DFT code, a plane-wave PAW code, at 420 eV, with one mean-value k-point in each supercell. In every functional the cell is held at r²SCAN's lattice, and the host's sites and the distances between them are r²SCAN's. At each charge r²SCAN relaxed many starts in the small cell (sites, bonds made or broken, spins and random moves), and the best of those in the main cell. HSE06 then relaxed the best few at the charges that might be stable, with further starts where a carrier might settle on one atom. In the main cell the lowest states' energies add r²SCAN's change from that k-point to a 2×2×2 mesh. Charged cells have Kumagai and Oba's correction (Phys. Rev. B 89, 195205), by our own code, with the static permittivity. Band edges are the perfect crystal's in the same functional, a hybrid's from a coarse mesh plus r²SCAN's change to a fine one, and they aren't shifted to the measured gap. As a check of the size, r²SCAN's lowest structures were relaxed again in the large cell. There is no spin–orbit coupling, dispersion term or vibrational energy. Each run's spin is collinear and fixed. Open shells with no net spin were tried only on dangling bonds in a covalent crystal, or where some moments had turned over by themselves. Holes on separate anions were mostly tried only with parallel spins, so their net spin is undecided.", "known_error": "Against 60 measured levels of pairs, most of them in Si and none a deep one in an oxide, this method's HSE06 missed by 0.09 eV on average and by at most 0.42, so close levels or spins may be in the wrong order, and 14 of the 60 came out metastable or at or beyond a band's edge. Against 18 measured binding energies HSE06 missed by 0.21 eV on average and by at most 0.74, nearly always binding too strongly. Other functionals' values weren't checked against measurements. Levels in wide-gap oxides and nitrides are probably less sure, since they move with the share of exact exchange. The large cell moved about 95% of r²SCAN's levels and bindings by 0.09 eV or less, though it tends to move a layered host's further. Searching 61 defects again, with three times the random moves, found a lower state in HSE06 for 5 of them, by 0.2 to 0.5 eV, and at 7 of 183 stable charges.", "definitions": "The two parts are nearest neighbours of their kinds of site, and an interstitial lies beside its partner or on an atom beside it. A binding energy is the separate parts' energy less the pair's, so it's positive where they attract. At a fixed charge the parts share it in the cheapest way that their counted states allow, which may leave a hole (h⁺) or an electron (e⁻) to the crystal. At a given Fermi level each has its own stable charge, and electrons come and go at that level. A neutral defect is the lowest of its neutral state and its charged ones with their carriers given to the crystal, at the band's edge or self-trapped. Each charge has the lowest sites, shape and spin that were found for it, so a level may join states on unlike sites. Levels are thermodynamic. Stable charges, structures and unlabelled values are HSE06's. A level at or just beyond an edge is of a localised state, and may lie inside the real gap, above all where HSE06's is too narrow. Another functional's values are for the same charges, from its own valence band, and may lie outside its own gap. They're left out where no such state was obtained in it, or its lowest isn't counted. A state isn't counted if a carrier has over 30% of its weight spread on the far half of the atoms, so shallow, hydrogen-like levels are missing, and such a donor or acceptor shows as charged across the gap. Nor is one in which the host breaks down at an extreme charge, by joining its anions with more holes than the parts bring or by further atoms leaving their sites, though most that have a milder charge's shape do count, as do most pairs with v_O at +2. Such states weren't searched in full. A state's energy is its cell's less the perfect cell's, with its electrons exchanged at the valence band's top and no reservoir for its atoms. Its nearest atoms are in Å from its middle. An atom's moment is the spin in its share of the cell, which can be a neighbour's dangling bond's. A small v is a vacancy.", "notes_with_values_in_HSE06_unless_they_name_another_method": [], "band_gap_eV": {"HSE06": 1.35, "r2SCAN": 0.96}, "binding_energies": {"at_fixed_charge": [{"reaction": "In_Ga(0) + Sn_Ga(+1) → In_Ga–Sn_Ga(+1)", "binding_eV": {"HSE06": -0.01, "r2SCAN": -0.01, "r2SCAN_in_the_large_cell": -0.01}}], "by_fermi_level_in_HSE06": [{"fermi_level": "the valence band's top", "reaction": "In_Ga(0) + Sn_Ga(+1) → In_Ga–Sn_Ga(+1)", "binding_eV": {"HSE06": -0.01}}, {"fermi_level": "mid-gap", "reaction": "In_Ga(0) + Sn_Ga(+1) → In_Ga–Sn_Ga(+1)", "binding_eV": {"HSE06": -0.01}}, {"fermi_level": "the conduction band's bottom", "reaction": "In_Ga(0) + Sn_Ga(+1) → In_Ga–Sn_Ga(+1)", "binding_eV": {"HSE06": -0.01}}], "between_neutral_defects_in_HSE06": {"binding_eV": {"HSE06": -0.01}, "with_their_carriers_in_the_crystal": ["In_Ga–Sn_Ga(+1)", "Sn_Ga(+1)"]}, "further_apart_in_r2SCAN": {"charge": 1, "about": "Some pairings beyond nearest neighbours, on the nearest pair's kinds of site, each relaxed once at its spin, with no search. A negative energy means that it's bound more strongly.", "pairings": [{"sites_apart_Å": 5.67, "energy_above_the_nearest_pair_eV": {"r2SCAN": -0.01}}]}}, "stable_charges_in_HSE06": [1], "charge_transition_levels": [], "parts_alone": {"In_Ga": {"stable_charges_in_HSE06": [0], "charge_transition_levels": []}, "Sn_Ga": {"stable_charges_in_HSE06": [1], "charge_transition_levels": []}}, "states": [{"method": "HSE06, with r²SCAN's change to the finer mesh in its energy", "charge": 1, "stable_for_fermi_levels_eV": [0.0, 1.35], "net_spin_μB": 0, "structure": "One In lies on a 4-fold site of Ga, with 4 As at 2.58 to 2.61 Å. One Sn lies on a 4-fold site of Ga, with 4 As at 2.58 to 2.59 Å. Those two atoms are 4.10 Å apart.", "energy_eV": {"HSE06": -4062.435}, "of_which_Kumagai_Oba_correction_eV": 0.138, "nearest_atoms": ["In 1.45 1.45 -0.02", "Sn -1.45 -1.45 0.02", "As 2.92 2.91 1.52", "As 0.00 -0.01 1.59", "As 2.92 -0.09 -1.48", "As -0.09 2.92 -1.48", "As -2.93 -2.94 1.52", "As 0.07 -2.92 -1.48", "As -2.92 0.07 -1.48"]}], "search": {"charges_tried": [-1, 0, 1, 2, 3], "r2SCAN_relaxations_in_the_small_cell": 194, "r2SCAN_relaxations_in_the_main_cell": 10, "HSE06_relaxations": 1}, "host_crystal": {"lattice": "relaxed in r²SCAN", "primitive_cell_Å": ["2.8335 -2.8335 0.0000", "-2.8335 0.0000 -2.8333", "2.8335 2.8335 0.0000"], "atoms_Å": ["Ga 0.0000 0.0000 0.0000", "As 1.4167 -1.4167 -1.4167"], "static_permittivity_in_r2SCAN_xx_yy_zz": [13.6, 13.6, 13.6], "supercells": {"small": {"atoms": 64, "nearest_image_Å": 11.3}, "main": {"atoms": 216, "nearest_image_Å": 17.0, "matrix": [[3, 6, 3], [3, 0, 3], [3, 0, -3]], "k_point": [0.23, -0.23, -0.25]}, "large": {"atoms": 440, "nearest_image_Å": 23.7}}}, "run_times": ["search of many r²SCAN relaxations, four at a time, in the small cell, 8 runs (64 atoms): 813 to 1,553 s each on 16 vCPUs (AMD EPYC).", "r²SCAN relaxation, in the main cell: 72 s on 32 vCPUs (AMD EPYC).", "r²SCAN relaxation, in the main cell, 11 runs: 6 to 18 s each on one H100.", "HSE06 band edges, in the primitive cell (2 atoms): 15 s on 32 vCPUs (AMD EPYC).", "r²SCAN band edges, in the primitive cell, 2 runs (2 atoms): 6 to 25 s each on 32 vCPUs (AMD EPYC).", "HSE06 relaxation, in the main cell, 2 runs: 16 to 19 s each on one H100.", "r²SCAN single point, in the main cell on 2×2×2 k-points: 273 s on 32 vCPUs (AMD EPYC).", "r²SCAN single point, in the main cell on 2×2×2 k-points, 5 runs: 10 to 11 s each on one H100.", "r²SCAN single point, in the main cell: 5 s on one H100.", "r²SCAN relaxation, in the large cell, 2 runs: 14 to 17 s each on one H100."]}